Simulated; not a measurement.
{"formula": "CaPdZn", "space_group": "C2/m", "property": "optical response and colour of a metal", "method": {"name": "r²SCAN", "program": "dft", "known_error": "In our tests on 21 metals, its reflectance near 633 nm missed the measured one by 4 percentage points in the median, but by 19 to 28 in copper, TiN and AuAl₂, and in an earlier test by 38 in VN."}, "notes": ["The spectrum is that of independent particles, without local fields or spin–orbit coupling. The free electrons' damping isn't calculated, but taken as 0.1 eV. The transitions between bands are smeared by 0.1 eV, and their lifetimes, which would smooth peaks and dips, are left out.", "A reflectance is a flat surface's at normal incidence, and the colour is that of its mirror reflection in daylight. They and ε are means over polarisations. The film is free-standing and has that mean ε, and the sunlight is AM1.5G. The sphere is far smaller than the wavelength, and a value for a range is a mean over photon energy.", "The lowest plasmon is taken as the first energy at which ε₁ rises through zero with an ε₂ under 2, or under 5 if that zero is sharp. The strongest peak of energy loss can lie far higher."], "caution": "The crystal's structure or ground state is in some doubt; see the notes after the results.", "structure": {"cell": {"a": 10.302, "b": 4.376, "c": 7.09, "beta": 130.74}, "sites": [["Ca", "4i", 0.0552, 0, 0.3088], ["Pd", "4i", 0.3336, 0, 0.2747], ["Zn", "4i", 0.3333, 0, 0.9051]], "relaxed_in": "r²SCAN", "starting_structure": "a calculated one from the Alexandria database"}, "values": {"unscreened_plasma_energy_of_free_electrons_eV": 4.87, "least_unscreened_plasma_energy_over_polarisations_eV": 4.11, "polarisation_of_plasmon_and_onset": "in the direction in which the crystal conducts best", "lowest_plasmon_eV": 7.16, "interband_onset_eV": null, "reflectance_percent": {"450 nm": 54, "550 nm": 66, "633 nm": 68, "650 nm": 68}, "permittivity_at_633_nm": {"ε1": -11, "ε2": 16}, "interband_ε2": {"0.5 eV": 50, "0.75 eV": 39, "1 eV": 28, "1.25 eV": 20, "1.5 eV": 17, "2 eV": 15, "3 eV": 6.9, "5 eV": 3.8}, "plasmonic_quality_−ε1/ε2_at_633_nm": 0.69, "colour_CIELAB": {"L*": 85, "a*": -1, "b*": 10, "C*": 10}, "sunlight_absorbed_by_an_opaque_piece_percent": 35, "daylight_through_a_10_nm_film_percent": 34, "width_of_hyperbolic_range_eV": 0.0, "absorption_of_a_small_sphere_in_water_um2_per_um3": {"400 to 700 nm": 27, "700 to 1350 nm": 5.8}, "mean_interband_ε2_from_800_to_2500_nm": 30}, "ground_state": {"method": "r²SCAN", "program": "dft", "energy_above_hull_meV_per_atom": 43, "magnetic_order": "none"}, "notes_on_the_results": {"notes": ["The free electrons' plasma energy is 4.87 eV (5.5 along b, 4.9 at 7° from a and 4.1 nearly perpendicular to the ab plane). The plasmon is given for light polarised in the direction in which the crystal conducts best. With the transitions between bands, the lowest plasmon lies at 7.16 eV, where that polarisation's ε₁ rises through zero and ε₂, with the free electrons' part, is 1.9.", "For light polarised in the direction in which the crystal conducts best, the ε₂ of the transitions between bands is already over 1 at 0.3 eV, the lowest energy that is looked at, so no onset is given. A clear window, in which it stays under 1 just above the plasmon, is looked for only where the plasmon lies under 5 eV.", "At 633 nm, by axis, ε is −17 + 15i at 59° from a, −11 + 14i along b and −6.4 + 21i at 18° from c. Depending on the polarisation, the reflectance runs from 62 to 74%, a contrast of 12 points.", "The absorption of a small sphere of it in water has no strong, clear peak between 0.5 and 5 eV, but rises to 119 μm² per μm³ by 5 eV. The sphere's plasmon needs ε₁ near −3.5 and a small ε₂.", "From 7.53 eV to 8 eV, the highest that is looked at, ε₁ is negative for one polarisation and positive for another, and that is the widest of several such stretches. But to count as hyperbolic it has to be larger in size than ε₂ in both, and no such range is 0.05 eV wide. Within that stretch it comes nearest at 7.97 eV, where ε is −0.21 + 2.1i at 17° from c and 0.19 + 1.9i at 58° from a.", "The remaining notes are on the crystal's structure and ground state.", "The crystal lies 43 meV per atom above another structure of this formula, one from the Materials Project in space group Pnma."]}, "run_times": {"this_property": ["r²SCAN single point with independent-particle optics (6 atoms, 480 k-points, 240-point k-mesh for the optics, 97 bands, k·p interpolation between the k-points): 2.3 min on 4 vCPUs (Intel Xeon)."]}}